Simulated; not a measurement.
{"formula": "Cd2ZnS3", "space_group": "Imm2", "property": "point defect", "of": {"defect": "Zn vacancy"}, "method": {"name": "r²SCAN supercell at one k-point, searched from several starting structures in PBEsol, corrected for its size, and set against HSE06's band edges", "program": "VASP 6.6.1, with our DFT code for the band edges and the permittivity, and pydefect 0.10.1 for the correction", "known_error": "This sort of defect wasn't checked systematically, but donors' levels deeper than 0.1 eV were 0.4 eV from measured ones on average, and anion vacancies' 0.6 eV, and localised holes were up to 0.8 eV too deep; formation energies were 0.5 eV off for Schottky and Frenkel pairs, nearly all in halides, and a like calculation of neutral oxygen vacancies was 0.8 eV off."}, "notes": ["Charges from +4 to −2 were calculated, in a supercell of 48 atoms whose images lie 9.9 Å apart. There, at one mean-value k-point, away from Γ, VASP relaxed 44 defect structures with PBEsol, and then, with r²SCAN, the best at each charge that the defect held. A relaxation stops, often at its first step in the second functional, once it is predicted to gain under 4 meV more in the first or 8 meV in the second, and that gain is counted. One that runs out of steps may have up to 50 meV left. The size correction (after Kumagai and Oba) uses a static permittivity of 8.9 to 9.2 by axis.", "At a charge of 0 or above, the vacancy's holes can bond the anions around it in many ways. So further starting structures brought those anions together, or moved one towards the empty site. The most promising new structures, if any, were also relaxed in r²SCAN, and count where it finds them clearly lower. A still lower one isn't ruled out.", "The remaining notes are on the crystal's structure and ground state.", "The gap in r²SCAN is typically 20 to 30% too narrow, by our tests."], "caution": "Some of these results are doubtful; see the notes after them.", "values": {"host_band_gap_eV": 2.37, "stable_charges": [2, -1, -2], "further_charges_may_be_stable": true, "transition_levels": [{"charges": "+2/-1", "above_valence_band_eV": null, "below_conduction_band_eV": null}, {"charges": "-1/-2", "above_valence_band_eV": 1.18, "below_conduction_band_eV": 1.19, "kind": "hole localised at the defect"}], "formation_energy_with_fermi_level_at_valence_band_top_eV": {"+4": 1.42, "+3": 1.38, "+2": 1.22, "+1": 2.28, "0": 2.61, "-1": 3.22, "-2": 4.4}, "formation_energy_with_fermi_level_in_mid_gap_eV": 2.03, "growth_for_these_energies": {"favours_the_defect": "most", "chemical_potentials_from_elements_at_0_K_eV": {"Zn": -1.96}, "in_equilibrium_with": ["the phases into which the crystal would decompose, in its place", "elemental S", "solid ZnS from the Materials Project"]}, "opposite_growth": {"chemical_potentials_from_elements_at_0_K_eV": {"Zn": -0.34}, "in_equilibrium_with": ["the phases into which the crystal would decompose, in its place", "elemental Cd", "solid CdS from the Materials Project", "solid ZnS from the Materials Project"], "adds_to_formation_energy_eV": 1.62}, "unpaired_electrons": {"+2": 0, "-1": 1, "-2": 0}, "capture_of_a_carrier": {"charge_before": -1, "captures": "electron", "zero_phonon_line_eV": 1.19, "relaxation_energy_eV": 0.51, "mean_phonon_energy_meV": 19, "huang_rhys_factor": 26.1, "classical_barrier_to_nonradiative_capture_eV": 0.23, "emission_peak_if_radiative_eV": 0.68, "emission_width_at_300_K_eV": 0.39}}, "structure": {"cell": {"a": 4.013, "b": 12.119, "c": 5.743}, "sites": [["Cd", "4d", 0, 0.3368, 0], ["Zn", "2a", 0, 0, 0.0013], ["S", "2b", 0, 0.5, 0.7219], ["S", "4d", 0, 0.1578, 0.7689]], "relaxed_in": "r²SCAN", "starting_structure": "a calculated one from the Alexandria database"}, "ground_state": {"method": "r²SCAN", "program": "our DFT code", "energy_above_hull_meV_per_atom": 12, "magnetic_order": "none"}, "notes_on_the_results": {"notes": ["Aligned by the mean electrostatic potential, HSE06's valence-band top lies 0.40 eV below r²SCAN's, and its conduction-band bottom 0.20 eV above r²SCAN's, whose gap is 1.76 eV with the supercell's settings. Unless it is said below, a deep level stays put while those edges move, so its depth changes by that edge's shift.", "The level (+2/−1) isn't settled, since if the localised hole comes out too deep, it comes out too near the valence band. The crossing (+2/−2) doesn't depend on that, and lies 0.79 eV above the valence-band top. At the level (−1/−2) the hole is localised on a single S (one with 2 Cd and 1 Zn neighbours). Its energy is taken from the orbital that it empties, in the distorted cell with that orbital filled, since r²SCAN would spread it out, and moves with the valence-band top from r²SCAN to HSE06.", "At a charge of −2, its 4 nearest S (at first 2.33 to 2.37 Å away) move about 0.05 Å inwards. At a charge of +2, one S atom nearby moves 2.2 Å, into the empty site, and then has 2 S at 2.09 Å. At a charge of −1 the defect has the localised hole. 68% of its orbital is on one S. The S's bond to Zn, of 2.28 Å, lengthens by 0.08 Å, and its 2 bonds to Cd, of 2.47 Å, lengthen by 0.09 Å. The S moves 0.35 Å relative to those neighbours.", "At a charge of 0 it or the atoms near it can rearrange, but the best such structure that was found misses being stable by 0.06 eV where it comes nearest: one S atom nearby moves 1.0 Å, and then has 1 S at 2.10 Å, while one other S atom moves 1.0 Å.", "These energies put the crystal 12 meV per atom above its competing phases of other formulas, which is within the functional's error, so it is taken as level with them, which narrows the chemical potentials' range or fixes them.", "At a charge of −1 the defect can capture an electron from the conduction-band bottom, which frees 1.19 eV. The atoms then move, by 4.6 amu^½ Å in mass-weighted distance, and give 0.51 eV to phonons, so the emission peaks at 0.68 eV. Of that relaxation, 0.15 eV is the correction for the cell's size, mostly for the ions' polarisation beyond it. The motion and its forces are only those within the cell. By the forces that set off that motion, the phonons' mean energy is 19 meV, and so the Huang–Rhys factor is 26. That makes the band 0.23 eV wide at half its height in the cold, and 0.39 eV at 300 K. The two states' parabolas cross 0.23 eV up, which is the classical barrier to capture without light. Any error in HSE06's gap passes into these energies. Stiff modes rule the phonons' mean energy, so the Huang–Rhys factor is a lower bound. In our tests in GaN, this method's emission peaks were 0.15 to 0.9 eV too low.", "These numbers aren't settled, and are only for information. Counted from the valence-band top, the runs put the level (+2/−1) at 0.67 eV.", "With the Fermi level less than 0.17 eV below the conduction-band bottom its energy is below zero, so it would form until it had pushed the Fermi level back.", "The size correction reaches 2.2 eV, so the energy at a charge of +4 is less sure. Only the nearest neighbours are listed, so longer bonds may be left out."]}, "run_times": {"this_property": ["Our DFT code, r²SCAN single point (6 atoms, 64 k-points): 4 s on 4 vCPUs (Intel Xeon 6975P-C).", "Our DFT code, HSE06 single point (6 atoms, 72 k-points): 13 s on 16 vCPUs (AMD EPYC).", "Our DFT code, r²SCAN single point with band energies (6 atoms, 135 k-points, bands at 4 k-points): 7 s on 4 vCPUs (Intel Xeon 6975P-C).", "Our DFT code, r²SCAN DFPT Γ-point phonons, permittivity and Born charges with their ground state (6 atoms, 120 k-points, 540-point k-mesh for the density and further k-points of its own for the field's response): 2.2 min on 4 vCPUs (Intel Xeon 6975P-C).", "pydefect, finite-size charge corrections, 48 runs: 1 to 4 s each on 4 vCPUs, summing to 2.2 min.", "Its runs, timed or not, include those on the perfect crystal, and any on an element, but not those behind its hull of competing phases."]}}